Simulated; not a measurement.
{"formula": "Sc11Zn4In9", "space_group": "Cmmm", "property": "relaxed structure and formation energy", "method": {"name": "r²SCAN", "program": "dft", "known_error": "On alloys and other crystals with few anions or none in our tests, it missed measured formation enthalpies by 0.05 eV per atom and volumes by 1.5% on average. Its competing phases and elements may have used any of our builds. Put on one zero, their energies agreed within 0.13 meV per atom in nine of ten, but about one magnetic run in fifty ended in another state."}, "notes": ["A learned potential took the relaxation's first steps, and DFT finished it. No distortion of lower symmetry was looked for, except any that an order of spins or orbitals brings, so the crystal may be unstable against one.", "The hull is built from a list of measured and predicted phases of these elements, in the same method. Most of those were relaxed by a learned potential and then loosely by DFT, which in a few left the potential's cell as it was.", "In our tests the cohesive energies of 22 transition metals missed by 0.4 eV per atom on average, and a compound carries its elements' errors in proportion.", "The states at the Fermi level are averaged over about 0.1 eV.", "A label such as Sc1 counts that element's sites, in the structure's order.", "The formation energy is relative to hcp Sc (ferromagnetic in r²SCAN, unlike the real metal; the moments lower that metal by about 40 meV per Sc atom), hcp Zn and tetragonal In.", "Our list of phases has no other structure of this formula, so none was compared."], "caution": "Some of these results are doubtful; see the notes after them.", "structure": {"cell": {"a": 14.028, "b": 21.179, "c": 3.392}, "sites": [["Sc", "2a", 0, 0, 0], ["Sc", "4g", 0.3076, 0, 0], ["Sc", "4i", 0, 0.16, 0], ["Sc", "4i", 0, 0.3732, 0], ["Sc", "8p", 0.2341, 0.1756, 0], ["Zn", "8q", 0.154, 0.3983, 0.5], ["In", "2c", 0.5, 0, 0.5], ["In", "8q", 0.1063, 0.2651, 0.5], ["In", "8q", 0.144, 0.0734, 0.5]], "relaxed_in": "r²SCAN", "before_relaxation": {"source": "a calculated one from the Alexandria database", "space_group": "Cmmm", "cell": {"a": 14.005, "b": 21.098, "c": 3.462}, "sites": [["Sc", "2a", 0, 0, 0], ["Sc", "4g", 0.305, 0, 0], ["Sc", "4i", 0, 0.1603, 0], ["Sc", "4i", 0, 0.3714, 0], ["Sc", "8p", 0.236, 0.175, 0], ["Zn", "8q", 0.1527, 0.399, 0.5], ["In", "2c", 0.5, 0, 0.5], ["In", "8q", 0.1073, 0.2633, 0.5], ["In", "8q", 0.142, 0.0742, 0.5]]}}, "values": {"formation_energy_eV_per_atom": -0.494, "energy_above_hull_meV_per_atom": 25, "cohesive_energy_eV_per_atom": 3.49, "band_gap_eV": 0.0, "states_at_fermi_level_per_eV_per_atom": 0.51, "unenhanced_sommerfeld_coefficient_mJ_per_K2_per_mol_of_atoms": 1.2, "density_g_per_cm3": 5.9, "volume_Å3_per_atom": 21.0, "magnetic_order": "antiferromagnetic", "kind_of_order_is_decided_in_this_method": false, "net_moment_μB_per_formula_unit": 0.0, "dimensions_of_bonding": 3, "is_polar": false, "nearest_neighbours_Å": {"Sc–Zn": 2.79, "Zn–In": 2.9, "Sc–In": 3.03}, "neighbours": {"Sc1": "8 In at 3.06 Å and 4 Sc at 3.39 Å [cuboctahedron]", "Sc2 and Sc4": "4 Zn at 2.79 to 2.80 Å, 6 In at 3.18 to 3.25 Å and 2 Sc at 3.39 Å", "Sc3": "8 In (4 at 3.17 and 4 at 3.21 Å) and 5 Sc (2 at 3.30 and 3 at 3.39 Å)", "Sc5": "2 Zn at 2.79 Å, 6 In (2 at 3.03, 2 at 3.08 and 2 at 3.11 Å) and 4 Sc (1 at 3.18, 1 at 3.30 and 2 at 3.39 Å)", "Zn": "6 Sc (4 at 2.79 and 2 at 2.80 Å) and 3 In (2 at 2.90 and 1 at 3.05 Å)", "In1": "4 Zn at 3.05 Å, 8 Sc (4 at 3.18 and 4 at 3.19 Å) and 2 In at 3.39 Å", "In2": "1 Zn at 2.90 Å, 3 In (1 at 2.98 and 2 at 3.39 Å) and 8 Sc at 3.08 to 3.22 Å [anticuboctahedron]", "In3": "1 Zn at 2.90 Å, 8 Sc at 3.03 to 3.25 Å and 3 In (1 at 3.11 and 2 at 3.39 Å) [anticuboctahedron]"}, "shortest_distances_of_other_pairs_Å": {"Zn–Zn": 3.39}, "lowest_mixture_of_other_formulas": [{"formula": "ScIn", "space_group": "P4/mmm", "share_of_atoms": 0.75, "formation_energy_eV_per_atom": -0.556, "structure_is_from": "the Materials Project"}, {"formula": "ScZn2", "space_group": "P6/mmm", "share_of_atoms": 0.25, "formation_energy_eV_per_atom": -0.407, "structure_is_by_analogy": true}], "energy_above_that_mixture_meV_per_atom": 25}, "notes_on_the_results": {"notes": ["The magnetic order is undecided, since the lowest states are too close to rank with confidence. DFT often gives a metal weak moments that the real one lacks, so this one's may not be real."]}, "run_times": {"relaxation_and_ground_state": ["The learned potential PET-MAD, first guess at the structure, which DFT may not use (24 atoms): 13 s on 4 vCPUs (Intel Xeon).", "r²SCAN single point (24 atoms, 20 k-points, spin-polarised): 90 s on 4 vCPUs (Intel Xeon).", "r²SCAN single point, 18 runs: from 14 s (24 atoms, 108 k-points, light settings) to 7.5 min (96 atoms, 3×3×3 k-mesh, spin-polarised, light settings) on 16 vCPUs, summing to 45 min.", "r²SCAN relaxation, 3 runs (spin-polarised): from 81 s (48 atoms, 42 k-points, 4 steps) to 5.9 min (48 atoms, 96 k-points, 4 steps) on 16 vCPUs, summing to 12 min.", "r²SCAN single point, 6 runs (spin-polarised, light settings): from 2.1 min to 16 min (both of those: 48 atoms, 54 k-points) on 16 vCPUs, summing to 51 min.", "r²SCAN single point with band energies (48 atoms, 96 k-points, bands at 84 k-points, spin-polarised): 4.5 min on 16 vCPUs (Intel Xeon).", "Together these used 30 vCPU-hours."]}}